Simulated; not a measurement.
{"formula": "NaBiS2", "space_group": "R-3m", "property": "orbital make-up of the electronic states", "method": {"name": "r²SCAN, with Löwdin's projections of the states", "program": "our DFT code", "known_error": "In our tests on 61 crystals, our DFT code and VASP agreed within 0.05 eV on a centre and 1 point on a share nine times in ten, but another choice of orbitals often changes a share by 10 to 60% of itself, and typically moves a centre by 0.1 eV, or by 0.3 for an early metal's d and 0.7 for a metal's p."}, "notes": ["Our DFT code projects the states on free atoms' orbitals, made orthogonal by Löwdin's method, and our own script averages over energy, so counts and shares are approximate.", "A shell's centre is the mean energy of the middle 80% of its filled states, over all its element's atoms, and its marks are the means around their 10% and 90% points. Its count includes its share of the bonds, so a formally empty shell has one too.", "Energies are from the valence-band top, and states are counted down to −17 eV. A shell may have gaps between its marks, so its centre is a mean and needn't be a level. Weight in a distant band can pull a mark far out, and the centre too.", "The shares of the highest filled and the lowest empty state are means over any states that are degenerate with them. Those within 0.3 eV can differ, since a flatter band nearby can outweigh that state.", "The rest of the states lies in shells that aren't named, such as most elements' outer s, or in no orbital, as between the atoms. Most metals' empty p shells aren't projected on, so their neighbours' counts and shares take in part of that weight.", "These states are calculated without spin–orbit coupling, which would split Bi 6p.", "The remaining notes are on the crystal's structure and ground state.", "Without spin–orbit coupling, the gap in r²SCAN of a compound of Pb, Bi or Po can be far wider than the real one, as it is in PbTe and Bi₂Te₃.", "With spin–orbit coupling a gap in r²SCAN is usually too narrow, so it needn't be nearer the real one than the gap without."], "caution": "The crystal's structure or ground state is in some doubt; see the notes after the results.", "structure": {"cell": {"a": 4.044, "c": 20.246}, "sites": [["Na", "3a", 0, 0, 0], ["Bi", "3b", 0, 0, 0.5], ["S", "6c", 0, 0, 0.2464]], "relaxed_in": "r²SCAN", "starting_structure": "a calculated one from the Materials Project"}, "values": {"filled_shells": {"Bi 6s": {"electrons_per_atom": 2.0, "centre_eV": -9.58, "lower_mark_eV": -13.1, "upper_mark_eV": -2.3}, "Bi 6p": {"electrons_per_atom": 2.1, "centre_eV": null, "lower_mark_eV": null, "upper_mark_eV": -2.0}, "S 3p": {"electrons_per_atom": 4.9, "centre_eV": -1.84, "lower_mark_eV": -4.0, "upper_mark_eV": -0.4}}, "shares_within_0.3_eV_of_the_valence_band_top_percent": {"S 3p": 85, "Bi 6s": 13, "Bi 6p": 1, "the rest": 2}, "shares_within_0.3_eV_of_the_conduction_band_bottom_percent": {"Bi 6p": 67, "S 3p": 9, "the rest": 24}, "shares_of_the_highest_filled_state_percent": {"S 3p": 85, "Bi 6s": 13, "the rest": 1}, "shares_of_the_lowest_empty_state_percent": {"Bi 6p": 68, "S 3p": 1, "the rest": 31}}, "ground_state": {"method": "r²SCAN", "program": "our DFT code", "energy_above_hull_meV_per_atom": 0, "magnetic_order": "none"}, "notes_on_the_results": {"notes": ["Part of Bi 6p lies far down, among the s bands, which pull its lower mark down to −11.8 eV, and can pull its centre too, which comes out at −4.04 eV, so neither is given as a value.", "The remaining notes are on the crystal's structure and ground state.", "Learned potentials relaxed some other structures of this formula and put them higher, and DFT didn't calculate them, so one may still be lower."]}, "run_times": {"this_property": ["Our DFT code, r²SCAN single point with density of states (4 atoms, 7×7×7 k-mesh, 16×16×16 k-mesh for the density of states): 13 s on 4 vCPUs (AMD EPYC)."]}}